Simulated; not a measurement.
{"formula": "Ca4RhPd", "space_group": "C2/c", "property": "optical response and colour of a metal", "method": {"name": "r²SCAN", "program": "dft", "known_error": "In our tests on 21 metals, its reflectance near 633 nm missed the measured one by 4 percentage points in the median, but by 19 to 28 in copper, TiN and AuAl₂, and in an earlier test by 38 in VN."}, "notes": ["The spectrum is that of independent particles, without local fields or spin–orbit coupling. The free electrons' damping isn't calculated, but taken as 0.1 eV. The transitions between bands are smeared by 0.1 eV, and their lifetimes, which would smooth peaks and dips, are left out.", "A reflectance is a flat surface's at normal incidence, and the colour is that of its mirror reflection in daylight. They and ε are means over polarisations. The film is free-standing and has that mean ε, and the sunlight is AM1.5G. The sphere is far smaller than the wavelength, and a value for a range is a mean over photon energy. The dip is the lowest clear local minimum from 390 to 750 nm, and its place is only rough.", "The lowest plasmon is taken as the first energy at which ε₁ rises through zero with an ε₂ under 2, or under 5 if that zero is sharp. The strongest peak of energy loss can lie far higher. Over 8 eV ε₁ often grazes zero, so the plasmon can be many eV wide, and another zero could have counted. Its energy hasn't been tested against measurement."], "values": {"unscreened_plasma_energy_of_free_electrons_eV": 2.9, "least_unscreened_plasma_energy_over_polarisations_eV": 2.41, "polarisation_of_plasmon_and_onset": "in the direction in which the crystal conducts best", "lowest_plasmon_eV": 8.25, "interband_onset_eV": null, "reflectance_percent": {"450 nm": 42, "550 nm": 52, "633 nm": 56, "650 nm": 56}, "permittivity_at_633_nm": {"ε1": -5.2, "ε2": 11}, "dip_in_reflectance": {"wavelength_nm": 410, "reflectance_percent": 39}, "interband_ε2": {"0.5 eV": 58, "0.75 eV": 43, "1 eV": 31, "1.25 eV": 21, "1.5 eV": 17, "2 eV": 10, "3 eV": 6.6, "5 eV": 3.9}, "plasmonic_quality_−ε1/ε2_at_633_nm": 0.49, "colour_CIELAB": {"L*": 77, "a*": -1, "b*": 10, "C*": 10}, "sunlight_absorbed_by_an_opaque_piece_percent": 42, "daylight_through_a_10_nm_film_percent": 43, "width_of_hyperbolic_range_eV": 0.0, "absorption_of_a_small_sphere_in_water_um2_per_um3": {"400 to 700 nm": 32, "700 to 1350 nm": 7.2}, "mean_interband_ε2_from_800_to_2500_nm": 32}, "structure": {"cell": {"a": 9.182, "b": 13.472, "c": 6.406, "beta": 123.7}, "sites": [["Ca", "8f", 0.1253, 0.175, 0.0945], ["Ca", "8f", 0.2024, 0.4409, 0.2676], ["Rh", "4e", 0, 0.0023, 0.25], ["Pd", "4e", 0, 0.6374, 0.25]], "relaxed_in": "r²SCAN", "starting_structure": "a calculated one from the Alexandria database"}, "ground_state": {"method": "r²SCAN", "program": "dft", "energy_above_hull_meV_per_atom": 0, "magnetic_order": "none"}, "notes_on_the_results": {"notes": ["The free electrons' plasma energy is 2.90 eV (3.6 at 8° from c, 2.6 along b and 2.4 nearly perpendicular to the bc plane). The plasmon is given for light polarised in the direction in which the crystal conducts best. With the transitions between bands, the lowest plasmon lies at 8.25 eV, where that polarisation's ε₁ rises through zero and ε₂, with the free electrons' part, is 1.2.", "For light polarised in the direction in which the crystal conducts best, the ε₂ of the transitions between bands is already over 1 at 0.3 eV, the lowest energy that is looked at, so no onset is given. A clear window, in which it stays under 1 just above the plasmon, is looked for only where the plasmon lies under 5 eV.", "At 633 nm, depending on the polarisation, the reflectance runs from 53 to 58%, a contrast of 5 points.", "The absorption of a small sphere of it in water has no strong, clear peak between 0.5 and 5 eV, but rises to 104 μm² per μm³ by 5 eV. The sphere's plasmon needs ε₁ near −3.5 and a small ε₂.", "From 3.02 eV to 3.22 eV, ε₁ is negative for one polarisation and positive for another, and that is the widest of several such stretches. But to count as hyperbolic it has to be larger in size than ε₂ in both, and no such range is 0.05 eV wide. Within that stretch it comes nearest at 3.12 eV, where ε is −2.2 + 6.0i at 6° from c and 0.09 + 6.9i nearly perpendicular to the bc plane."]}, "run_times": {"this_property": ["r²SCAN single point with independent-particle optics (12 atoms, 192 k-points, 48-point k-mesh for the optics, 227 bands, k·p interpolation between the k-points): 57 s on 16 vCPUs (AMD EPYC)."]}}